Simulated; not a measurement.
{"formula": "Na4U3RuN8", "space_group": "R-3m", "property": "refractive index and optical absorption", "method": {"name": "r²SCAN by independent particles, moved to HSE06's gap, without excitons, local fields, phonons or spin–orbit coupling", "program": "dft", "known_error": "In our tests on 54 crystals with direct gaps over 1.2 eV, it missed the refractive index measured below the gap by 3% on average, while Abbe numbers were about a quarter too high, and absorption near the edge was often only half the measured."}, "notes": ["The onsets share the error of HSE06's gap. In our three tests on gaps that end in an empty f level, HSE06 without spin–orbit coupling lay 0 to 1.1 eV above the measured optical gap.", "Coordinates of k are in the reciprocal axes of the conventional cell.", "The remaining notes are on the crystal's structure and ground state.", "In our tests against measurement, r²SCAN bound U₂N₃ too strongly, by 0.12 to 0.15 eV per atom, though it had UN's formation energy right.", "The ground state's two gaps alone don't show whether spin–orbit coupling has inverted the bands."], "caution": "Some of these results are doubtful; see the notes after them.", "structure": {"cell": {"a": 6.734, "c": 16.805}, "sites": [["Na", "3a", 0, 0, 0], ["Na", "9e", 0.5, 0, 0], ["U", "9d", 0.5, 0, 0.5], ["Ru", "3b", 0, 0, 0.5], ["N", "6c", 0, 0, 0.2304], ["N", "18h", 0.1597, 0.8403, 0.1038]], "relaxed_in": "r²SCAN", "starting_structure": "a calculated one from the Alexandria database"}, "values": {"refractive_index_at_long_wavelengths": 2.98, "electronic_permittivity": 8.87, "refractive_index_at_589_nm": 3.46, "refractive_index_at_589_nm_by_polarisation": {"across c": 3.87, "along c": 2.47}, "birefringence_at_long_wavelengths": 0.958, "birefringence_at_589_nm": 1.401, "abbe_number": null, "onset_of_direct_absorption_at_1_per_μm_eV": 1.47, "onset_above_band_gap_eV": 0.13, "onset_of_direct_absorption_at_10_per_μm_eV": 1.66, "direct_absorption_at_589_nm_per_μm": 13, "efficiency_of_an_ideal_solar_cell_0.5_μm_thick_by_direct_absorption_percent": 30.3}, "ground_state": {"method": "r²SCAN", "program": "dft", "energy_above_hull_meV_per_atom": 49, "magnetic_order": "none"}, "notes_on_the_results": {"notes": ["Every transition is moved up by 1.13 eV, which makes the least direct gap 1.34 eV, as in HSE06. That is also its band gap. The calculated cell is nearly 4 copies of a smaller one, whose bands it folds together, so the least direct gap here may be an indirect gap of that smaller cell.", "The transition across r²SCAN's least direct gap, at the zone-boundary point k = (0, 0, 1.5) in this cell's folded zone, is weak: its Kane energy 2|p|²/m is 0.02 eV, as a mean over polarisations (0.00 across c and 0.05 along c). No transition at that point up to 3.0 eV higher has a mean Kane energy of 1 eV.", "Some polarisation reaches 1 per μm at 1.34 eV, and at 1.50 eV all of them do, a spread of 0.16 eV. By axis, it is first reached at 1.50 eV across c and 1.34 eV along c. In between, the strongest absorption falls back to 1.8 per μm, at 1.50 eV.", "Up to 8 eV, the mean ε₂, smoothed by 0.1 eV, has 7 peaks, of which the lowest in energy and the most prominent are 5.3 at 1.8 eV, 7.4 at 2.3 eV, 8.0 at 3.7 eV and 7.8 at 5.2 eV.", "Light of 589 nm lies above the direct gap, so the index there is the real part of a complex one, which we haven't tested and which can change fast with the wavelength. The mean index doesn't rise from 656 nm to 486, where it is 3.05 and 2.45, so it has no Abbe number.", "Sunlight (AM1.5G) offers 35.0 mA/cm² above the band gap of 1.34 eV, of which a film 500 nm thick on a mirror, with no reflection at its front, absorbs 31.6. With only the radiative loss of a perfect absorber with that gap, a film's efficiency would be 30.3%. That is as uncertain as the absorption near the edge.", "The shift exceeds the gap that it corrects, so the strength of the absorption near the edge is uncertain. With an empty 5f shell, the real absorption can begin far under HSE06's gap. UO₃'s begins about 1 eV under it (Wei et al., Chem. Sci. 16, 6744, 2025), and uranyl salts absorb from 2.5 eV (Skrodzki et al., Sci. Rep. 8, 11629, 2018), though our HSE06 gives UO₂F₂ a gap of 5.0 eV. If p, d or f levels of uranium form a band edge, spin–orbit coupling mixes them, which can brighten a weak or forbidden transition, though not one that parity forbids, and can shrink the spread between polarisations. r²SCAN misplaces the f levels of uranium, so the transitions from or to them are unreliable.", "Spin–orbit coupling, which is left out, narrows the band gap by 0.19 eV, and may move the onsets by as much.", "The remaining notes are on the crystal's structure and ground state.", "In r²SCAN, a gap as narrow as this crystal's is often half the real one, or less."]}, "run_times": {"this_property": ["HSE06 single point (16 atoms, 4×4×4 k-mesh): 22 s on 16 vCPUs (AMD EPYC).", "r²SCAN single point with independent-particle optics (16 atoms, 196 k-points, 156 bands, k·p interpolation between the k-points): 2.3 min on 4 vCPUs (Intel Xeon).", "r²SCAN single point with independent-particle optics (16 atoms, 196 k-points, 1 k-point for the optics, 60 empty bands): 55 s on 4 vCPUs (Intel Xeon).", "Together these used 19 vCPU-minutes."]}}